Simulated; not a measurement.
{"material": "Hf0.5Zr0.5O2 with Y on 12.5% of the cation sites, Ti on 6.25% of the cation sites and compensating vacancies on 3.12% of the O sites, stress-free", "series": ["Hf0.5Zr0.5O2 with 4 X on cation sites, 2 Ti on cation sites and 2 anion vacancies, in a cell of 32 formula units, stress-free: the element X changes", "Hf0.5Zr0.5O2 with 4 Y on cation sites, 2 X on cation sites and 2 anion vacancies, in a cell of 32 formula units, stress-free: the element X changes", "Hf0.5Zr0.5O2 with 2n Y on cation sites, n Ti on cation sites and n anion vacancies, in a cell of 32 formula units, stress-free: the number n changes", "Fluorite oxides with 4 Y on cation sites, 2 Ti on cation sites and 2 anion vacancies, in a cell of 32 formula units, stress-free: the host changes"], "method": "Plane-wave PAW DFT in our DFT code, with static nuclei, in a neutral periodic cell of 32 formula units, Hf13Zr13Y4Ti2O62. Structures were searched with the learned potential PET-MAD, which also proposed the steps, and relaxed on r²SCAN+rVV10's forces at the k-point (¼, ¼, ¼). Values in r²SCAN, PBEsol and LDA are each relaxed again in that functional, on its own lattice, and HSE06's are single points on the r²SCAN+rVV10 structures. Energies, gaps and charges are taken on four k-points that include Γ, after a search for lower electronic states, which also tries spin in the main method, and in the others if the gap is narrow. A gap is between the last filled and the first empty level there, a defect's included. The smooth cutoff is centred at 570 eV, or 510 eV in HSE06. The cell's edges are free and its angles held, but for the monoclinic phase's own. The polar phase's long axis is a, its polar and spacer layers alternate along b, and its polar axis is c. Space groups are those of the pure oxides. Each phase was tested for a plateau by relaxing its atoms further, towards 0.001 eV/Å, and then its cell if they moved, and any fall of over 0.5 meV per formula unit was kept. The cations are in one fixed quasi-random arrangement. Coordinations are Hoppe's effective ones, with their weighted bond lengths. PET-MAD tried each compensating vacancy or guest anion on each site in turn, separately in each stress-free phase. With several such vacancies that reaches only a few of their arrangements, so a phase's lowest one may lie several to tens of meV per formula unit under the one that is given. The search for the tetragonal phase leans against forms in which Hf and Zr lose their eighth bond, and of two searches for a sevenfold phase, one that keeps it whole is preferred to one that half collapses. Two cells' levels are lined up by the mean electrostatic potential at their O atoms. There is no vibrational, surface or interface energy.", "known_errors": ["The checks against measurements give mean differences, for r²SCAN+rVV10 unless another method is named. Our marks were set beforehand. A value's is in brackets, and changes between compositions or stresses have to be within 50% of their size, with 80% going the right way.", "The polar phase's lattice constants, against measured ones of HfO2 with Ce, Y or Zr and of ZrO2: 0.6% off on 16 values (mark 1%). This met our marks.", "The HSE06 gap, against a film of Hf0.5Zr0.5O2: 6% too high on 1 value (mark 10%). This met our marks.", "The tetragonal phase's energy over the monoclinic's at 0 K, against the heats of that change in hot HfO2 and ZrO2: 28% too high on 2 values (mark 30%); the change is 98% off. This missed our marks.", "Whether the dopants with which one lab found a high remanent polarisation (Y, La, Sr, Ba, Nd, Sm and Er) favour polar over monoclinic HfO2, at 6.25%, more than those with a low one (Al, Ga, In, Mg, Co and Ni): 42 of 42 pairs go the right way. This met our marks. The order within either group wasn't tested.", "Which way HfO2's phases move with more Y, Sr, Ba, Mg or Ce, against experiment: 5 of 6 go the right way. This met our marks. The wrong one is Mg's.", "Other dopants weren't checked, nor the effects of vacancies or strain.", "VASP's r²SCAN+rVV10 differs by 6% on 23 energies (of 36 meV per formula unit on average).", "In undoped crystals, on 33 energies (of 47 meV per formula unit on average), the differences from the RPA are 6% for r²SCAN+rVV10, 33% for r²SCAN, 13% for PBEsol, 35% for LDA and 50% for HSE06.", "A doped cell's stress-free phases are searched twice, the second time harder. So a lower form may remain.", "Another quasi-random arrangement of the dopants changed 84 energies between phases by 24% on average, and 28 meV per formula unit at most."], "doubts": ["Some of these results are doubtful; see the notes after them."], "energy_over_the_polar_phase_meV_per_formula_unit": {"monoclinic (P2₁/c)": {"r²SCAN+rVV10": -15.5, "r²SCAN": -32.3, "PBEsol": -32.2, "LDA": -16.2, "HSE06": -42.4, "methods_agree_on_the_sign": "yes"}, "antipolar orthorhombic (Pbca)": {"r²SCAN+rVV10": -7.9, "r²SCAN": -7.8, "PBEsol": -5.9, "LDA": -2.5, "HSE06": -6.9, "methods_agree_on_the_sign": "yes"}, "tetragonal (P4₂/nmc)": {"r²SCAN+rVV10": -20.9, "r²SCAN": -20.0, "PBEsol": -21.3, "LDA": -28.9, "HSE06": -23.8, "methods_agree_on_the_sign": "yes"}}, "lowest_of_these": {"r²SCAN+rVV10": "tetragonal", "r²SCAN": "monoclinic", "PBEsol": "monoclinic", "LDA": "tetragonal", "HSE06": "monoclinic"}, "r²SCAN+rVV10_over_the_polar_phase_in_two_other_quasi_random_arrangements_searched_once_meV_per_formula_unit": [{"monoclinic": -15.6, "antipolar": 7.8, "tetragonal": -17.5}, {"monoclinic": -20.9, "antipolar": -21.6, "tetragonal": -51.1}], "changes": {"from": "Hf0.5Zr0.5O2, stress-free", "the monoclinic (P2₁/c) phase's energy over the polar phase's, in meV per formula unit": {"r²SCAN+rVV10": 23.4, "r²SCAN": 23.4, "PBEsol": 24.2, "LDA": 28.0, "HSE06": 23.2, "methods_agree_on_the_sign": "yes"}, "the antipolar orthorhombic (Pbca) phase's energy over the polar phase's, in meV per formula unit": {"r²SCAN+rVV10": 8.9, "r²SCAN": 5.2, "PBEsol": 8.1, "LDA": 13.4, "HSE06": 3.6, "methods_agree_on_the_sign": "yes"}, "the tetragonal (P4₂/nmc) phase's energy over the polar phase's, in meV per formula unit": {"r²SCAN+rVV10": -74.8, "r²SCAN": -76.4, "PBEsol": -71.8, "LDA": -68.1, "HSE06": -78.0, "methods_agree_on_the_sign": "yes"}, "the polar phase's gap, in eV": {"r²SCAN+rVV10": -1.21, "r²SCAN": -1.21, "PBEsol": -1.03, "LDA": -1.05, "HSE06": -1.15, "methods_agree_on_the_sign": "yes"}, "the polar phase's last filled and first empty levels, in eV": {"HSE06": [0.07, -1.08]}}, "phases": {"polar orthorhombic (Pca2₁)": {"search": "PET-MAD relaxed 187 starts, of which 174 kept this phase, and r²SCAN+rVV10 refined 18.", "r²SCAN+rVV10": {"a_b_c_A": [5.211, 5.088, 5.096], "volume_per_cation_site_A3": 33.78, "by_element": {"Y": {"coordination": 6.8, "bond_A": 2.284, "bader_charge_e": 2.25}, "Hf": {"coordination": 6.6, "bond_A": 2.129, "bader_charge_e": 2.72}, "Zr": {"coordination": 6.6, "bond_A": 2.142, "bader_charge_e": 2.68}, "Ti": {"coordination": 5.4, "bond_A": 1.958, "bader_charge_e": 2.33}, "O": {"coordination": 3.3, "bond_A": 2.131, "bader_charge_e": -1.35}}, "mean_anion_shifts_from_fluorite_A": {"tetragonal_along_a": 0.269, "polar_along_c": 0.213, "antipolar_along_c": 0.199}, "rms_shift_from_the_pure_phase_A": 0.27}, "r²SCAN": {"a_b_c_A": [5.228, 5.1, 5.11]}, "PBEsol": {"a_b_c_A": [5.204, 5.081, 5.088]}, "LDA": {"a_b_c_A": [5.155, 5.043, 5.047]}, "gap_eV": {"r²SCAN+rVV10": 3.37, "r²SCAN": 3.37, "PBEsol": 3.0, "LDA": 3.0, "HSE06": 4.57}, "lowest_sites_found": [{"what": "anion vacancy", "bonded_sites": ["Ti", "Ti", "Zr"], "nearest_dopant_A": 2.0, "nearest_vacancy_A": 4.7}, {"what": "anion vacancy", "bonded_sites": ["Hf", "Hf", "Zr"], "nearest_dopant_A": 3.6, "nearest_vacancy_A": 4.7}]}, "monoclinic (P2₁/c)": {"search": "PET-MAD relaxed 171 starts, of which 170 kept this phase, and r²SCAN+rVV10 refined 18.", "r²SCAN+rVV10": {"a_b_c_A": [5.267, 5.152, 5.225], "angles_deg": [90.0, 90.0, 99.2], "volume_per_cation_site_A3": 34.99, "by_element": {"Y": {"coordination": 6.4, "bond_A": 2.249, "bader_charge_e": 2.24}, "Hf": {"coordination": 6.5, "bond_A": 2.12, "bader_charge_e": 2.71}, "Zr": {"coordination": 6.6, "bond_A": 2.142, "bader_charge_e": 2.68}, "Ti": {"coordination": 5.3, "bond_A": 1.955, "bader_charge_e": 2.32}, "O": {"coordination": 3.3, "bond_A": 2.124, "bader_charge_e": -1.35}}}, "r²SCAN": {"a_b_c_A": [5.309, 5.178, 5.225], "angles_deg": [90.0, 90.0, 99.5]}, "PBEsol": {"a_b_c_A": [5.28, 5.157, 5.212], "angles_deg": [90.0, 90.0, 99.7]}, "LDA": {"a_b_c_A": [5.219, 5.109, 5.176], "angles_deg": [90.0, 90.0, 99.6]}, "gap_eV": {"r²SCAN+rVV10": 3.35, "r²SCAN": 3.3, "PBEsol": 2.95, "LDA": 2.98, "HSE06": 4.58}, "last_filled_and_first_empty_levels'_shifts_from_the_polar_phase_eV": {"HSE06": [-0.01, 0.0]}, "lowest_sites_found": [{"what": "anion vacancy", "bonded_sites": ["Hf", "Ti", "Y"], "nearest_dopant_A": 2.1, "nearest_vacancy_A": 2.6}, {"what": "anion vacancy", "bonded_sites": ["Hf", "Ti", "Y"], "nearest_dopant_A": 2.1, "nearest_vacancy_A": 2.6}]}, "antipolar orthorhombic (Pbca)": {"search": "PET-MAD relaxed 171 starts, of which 171 kept this phase, and r²SCAN+rVV10 refined 15.", "r²SCAN+rVV10": {"a_b_c_A": [5.243, 5.049, 5.111], "volume_per_cation_site_A3": 33.83, "by_element": {"Y": {"coordination": 6.6, "bond_A": 2.264, "bader_charge_e": 2.25}, "Hf": {"coordination": 6.7, "bond_A": 2.131, "bader_charge_e": 2.72}, "Zr": {"coordination": 6.5, "bond_A": 2.14, "bader_charge_e": 2.68}, "Ti": {"coordination": 5.2, "bond_A": 1.939, "bader_charge_e": 2.3}, "O": {"coordination": 3.3, "bond_A": 2.125, "bader_charge_e": -1.35}}}, "r²SCAN": {"a_b_c_A": [5.254, 5.063, 5.126]}, "PBEsol": {"a_b_c_A": [5.235, 5.043, 5.104]}, "LDA": {"a_b_c_A": [5.191, 5.004, 5.06]}, "gap_eV": {"r²SCAN+rVV10": 3.16, "r²SCAN": 3.16, "PBEsol": 2.79, "LDA": 2.79, "HSE06": 4.44}, "last_filled_and_first_empty_levels'_shifts_from_the_polar_phase_eV": {"HSE06": [-0.07, -0.2]}, "lowest_sites_found": [{"what": "anion vacancy", "bonded_sites": ["Ti", "Ti", "Zr"], "nearest_dopant_A": 2.0, "nearest_vacancy_A": 2.8}, {"what": "anion vacancy", "bonded_sites": ["Hf", "Ti", "Y"], "nearest_dopant_A": 2.0, "nearest_vacancy_A": 2.8}]}, "tetragonal (P4₂/nmc)": {"search": "PET-MAD relaxed 171 starts, of which 170 kept this phase, and r²SCAN+rVV10 refined 18.", "r²SCAN+rVV10": {"a_b_c_A": [5.111, 5.173, 5.093], "volume_per_cation_site_A3": 33.67, "by_element": {"Y": {"coordination": 7.4, "bond_A": 2.307, "bader_charge_e": 2.25}, "Hf": {"coordination": 6.8, "bond_A": 2.141, "bader_charge_e": 2.73}, "Zr": {"coordination": 6.5, "bond_A": 2.144, "bader_charge_e": 2.69}, "Ti": {"coordination": 4.7, "bond_A": 1.912, "bader_charge_e": 2.3}, "O": {"coordination": 3.3, "bond_A": 2.138, "bader_charge_e": -1.36}}, "rms_shift_from_the_pure_phase_A": 0.29, "share_of_Hf_and_Zr_with_eight_bonds_of_those_that_vacancies_allow": 0.67}, "r²SCAN": {"a_b_c_A": [5.123, 5.2, 5.108]}, "PBEsol": {"a_b_c_A": [5.102, 5.164, 5.087]}, "LDA": {"a_b_c_A": [5.061, 5.099, 5.042]}, "gap_eV": {"r²SCAN+rVV10": 3.82, "r²SCAN": 3.81, "PBEsol": 3.38, "LDA": 3.4, "HSE06": 5.07}, "last_filled_and_first_empty_levels'_shifts_from_the_polar_phase_eV": {"HSE06": [-0.14, 0.37]}, "lowest_sites_found": [{"what": "anion vacancy", "bonded_sites": ["Hf", "Ti", "Zr", "Zr"], "nearest_dopant_A": 2.1, "nearest_vacancy_A": 5.3}, {"what": "anion vacancy", "bonded_sites": ["Hf", "Hf", "Hf", "Y"], "nearest_dopant_A": 2.1, "nearest_vacancy_A": 5.3}]}, "non-polar orthorhombic (Pbcn)": {"search": "PET-MAD relaxed 395 starts, of which 19 kept this phase, and r²SCAN+rVV10 refined 4.", "not_found": "In r²SCAN+rVV10 it relaxed to a structure nearer to the tetragonal phase. It ended 0.34 Å rms from the pure tetragonal phase, with 3 atoms over 0.7 Å from its sites, and 17% of the way to the antipolar phase. That end lies at -0.2 meV per formula unit from the polar phase."}}, "r²SCAN+rVV10_structure_of_the_polar_phase": {"cell_A": [[10.423, 0.0, 0.0], [0.0, 10.177, 0.0], [0.0, 0.0, 10.192]], "fractional_positions": {"Y": "0.0059 0.0010 0.0009; 0.5057 0.4988 0.5033; 0.4915 0.7441 0.7509; 0.7409 0.5006 0.2542", "Hf": "0.0173 0.0080 0.5000; 0.0056 0.2442 0.7373; 0.0150 0.5154 0.4877; 0.9793 0.7504 0.2522; 0.2663 0.2466 0.4878; 0.2684 0.7475 0.4999; 0.4809 0.2417 0.7542; 0.5159 0.5055 0.9974; 0.4867 0.7347 0.2493; 0.7350 0.0134 0.7521; 0.7530 0.2362 0.0071; 0.7689 0.2431 0.5063; 0.7644 0.7341 0.9981", "Zr": "0.9881 0.2345 0.2467; 0.0225 0.5136 0.0126; 0.9839 0.7410 0.7487; 0.2379 0.0069 0.2515; 0.2367 0.0055 0.7489; 0.2420 0.2466 0.9901; 0.2343 0.5133 0.7371; 0.2688 0.7395 0.9984; 0.5121 0.0087 0.0068; 0.5132 0.0075 0.5032; 0.7336 0.0037 0.2557; 0.7372 0.5065 0.7472; 0.7613 0.7412 0.5016", "Ti": "0.2314 0.5337 0.2567; 0.4961 0.2324 0.2560", "O": "0.1344 0.1431 0.1258; 0.1185 0.1490 0.3761; 0.1388 0.1435 0.6209; 0.1171 0.1361 0.8687; 0.1720 0.4010 0.1294; 0.1767 0.4140 0.3922; 0.0834 0.3971 0.6338; 0.1114 0.3760 0.8806; 0.1286 0.6462 0.1318; 0.1192 0.6497 0.3701; 0.1297 0.6451 0.6198; 0.1235 0.6345 0.8758; 0.0685 0.9125 0.1925; 0.1838 0.9141 0.4306; 0.0655 0.9083 0.6752; 0.1840 0.8962 0.9192; 0.3833 0.1436 0.1329; 0.3672 0.1011 0.3792; 0.3847 0.1184 0.6247; 0.3627 0.1041 0.8806; 0.4132 0.3397 0.3770; 0.3307 0.3544 0.6501; 0.4032 0.3495 0.9226; 0.3786 0.5902 0.1312; 0.3574 0.6143 0.3682; 0.3690 0.6118 0.6242; 0.3666 0.5991 0.8787; 0.3183 0.8416 0.1785; 0.4371 0.8382 0.4290; 0.3197 0.8526 0.6661; 0.4355 0.8388 0.9450; 0.6347 0.1355 0.1295; 0.6124 0.1461 0.3742; 0.6386 0.1551 0.6282; 0.6099 0.1448 0.8798; 0.5650 0.3775 0.1648; 0.6784 0.3950 0.4342; 0.5722 0.4046 0.6983; 0.6835 0.4023 0.9325; 0.6234 0.6396 0.1215; 0.6191 0.6491 0.3724; 0.6400 0.6382 0.6244; 0.6280 0.6359 0.8795; 0.5631 0.9103 0.1868; 0.6854 0.9164 0.4358; 0.5720 0.9288 0.6813; 0.6867 0.9143 0.9320; 0.8720 0.1132 0.1364; 0.8713 0.1156 0.3789; 0.8900 0.1043 0.6288; 0.8650 0.1464 0.8743; 0.8957 0.3599 0.1012; 0.9216 0.3625 0.3878; 0.8377 0.3456 0.6730; 0.8875 0.6178 0.1246; 0.8711 0.6182 0.3781; 0.8872 0.6069 0.6236; 0.8757 0.5824 0.8784; 0.8151 0.8442 0.1726; 0.9296 0.8494 0.4263; 0.8150 0.8422 0.6833; 0.9263 0.8226 0.9228"}}, "notes_on_the_results": {"doubts": ["The cell that is listed as tetragonal is so only on average. It has distorted with the cell's own period, and only 67% of the Hf and Zr that could have eight bonds keep them. An undistorted tetragonal phase would lie higher."]}, "run_times": ["one phase's search with PET-MAD, and its r²SCAN+rVV10 relaxations in our DFT code, 20 runs (94 atoms): 563 to 6,745 s each on 8 vCPUs (AMD EPYC, Intel Xeon).", "tighter r²SCAN+rVV10 relaxations of the phases in our DFT code, 12 runs (94 atoms): 84 to 200 s each on 8 vCPUs (AMD EPYC, Intel Xeon).", "r²SCAN+rVV10 single points in our DFT code, with a search for lower electronic states and Bader charges (94 atoms): 2,749 s on 8 vCPUs (Intel Xeon).", "the phases, bands and saddle relaxed again in r²SCAN, in our DFT code, with steps from PET-MAD (94 atoms): 816 s on 8 vCPUs (AMD EPYC).", "tighter r²SCAN relaxations of the phases in our DFT code (94 atoms): 661 s on 8 vCPUs (Intel Xeon).", "r²SCAN single points in our DFT code, with a search for lower electronic states (94 atoms): 542 s on 8 vCPUs (Intel Xeon).", "the phases, bands and saddle relaxed again in PBEsol, in our DFT code, with steps from PET-MAD (94 atoms): 1,200 s on 8 vCPUs (Intel Xeon).", "tighter PBEsol relaxations of the phases in our DFT code (94 atoms): 207 s on 8 vCPUs (AMD EPYC).", "PBEsol single points in our DFT code, with a search for lower electronic states (94 atoms): 237 s on 8 vCPUs (Intel Xeon).", "the phases, bands and saddle relaxed again in LDA, in our DFT code, with steps from PET-MAD (94 atoms): 1,021 s on 8 vCPUs (Intel Xeon).", "tighter LDA relaxations of the phases in our DFT code (94 atoms): 267 s on 8 vCPUs (Intel Xeon).", "LDA single points in our DFT code, with a search for lower electronic states (94 atoms): 185 s on 8 vCPUs (Intel Xeon).", "HSE06 single points in our DFT code, with a search for lower electronic states (94 atoms): 6,679 s on 16 vCPUs (Intel Xeon).", "r²SCAN+rVV10 single points in our DFT code, with a search for lower electronic states, 2 runs (94 atoms): 257 to 404 s each on 8 vCPUs (Intel Xeon)."]}